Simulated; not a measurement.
{"formula": "Rb2TbYO4", "space_group": "P-3m1", "property": "point defect", "of": {"defect": "N on O's site", "site": ["O", "2d", "1/3", "2/3", 0.5877]}, "method": {"name": "r²SCAN supercell at one k-point, searched from several starting structures in PBEsol, corrected for its size, and set against HSE06's band edges", "program": "VASP 6.6.1, with our DFT code for the band edges and the permittivity, and pydefect 0.10.1 for the correction", "known_error": "Twenty-four acceptors' levels were 0.26 eV from measured ones on average, and mostly too deep; formation energies were 0.5 eV off for Schottky and Frenkel pairs, nearly all in halides, and a like calculation of neutral oxygen vacancies was 0.8 eV off."}, "notes": ["Each charge's spin was chosen at a k-point that splits degenerate levels, and in PBEsol unless another came close there, so a higher one may be the true one. Only the nearest neighbours are listed, so longer bonds may be left out.", "The remaining notes are on the crystal's structure and ground state.", "Tb is calculated as trivalent, with its 4f electrons held in the core, so their moment and levels are left out. Its PAW file is pslibrary's, regenerated with an added f projector that was set by agreement with VASP.", "Tb's filled 4f level can really lie above the anions' bands, and narrow the gap greatly.", "The gap in r²SCAN is usually too narrow, unless a real 4f level lies inside it."], "caution": "Some of these results are doubtful; see the notes after them.", "structure": {"cell": {"a": 3.489, "c": 13.017}, "sites": [["Rb", "2d", "1/3", "2/3", 0.2505], ["Tb", "1a", 0, 0, 0], ["Y", "1b", 0, 0, 0.5], ["O", "2d", "1/3", "2/3", 0.5877], ["O", "2d", "1/3", "2/3", 0.9112]], "relaxed_in": "r²SCAN", "starting_structure": "a calculated one from the Open Quantum Materials Database"}, "values": {"stable_charges": null, "transition_levels": null, "formation_energy_with_fermi_level_at_valence_band_top_eV": null, "formation_energy_with_fermi_level_in_mid_gap_eV": null}, "ground_state": {"method": "r²SCAN", "program": "our DFT code", "energy_above_hull_meV_per_atom": 0, "magnetic_order_without_4f_moments": "none"}, "notes_on_the_results": {"notes": ["Charges from +3 to −1 were calculated, in a supercell of 72 atoms whose images lie 10.5 Å apart. There, at one mean-value k-point, away from Γ, VASP relaxed 18 defect structures with PBEsol, and then, with r²SCAN, the best at each charge that the defect held. A relaxation stops, often at its first step in the second functional, once it is predicted to gain under 4 meV more in the first or 8 meV in the second, and that gain is counted. One that runs out of steps may have up to 50 meV left. The size correction (after Kumagai and Oba) uses a static permittivity of 9.9 to 15.9 by axis. Of two sites it is on the one that is lowest at a charge of −1, by 0.01 eV in PBEsol. Its other charges were started only there, and on another site its levels may differ.", "The band edges are HSE06's, by our DFT code, 5.3 eV apart. Aligned by the mean electrostatic potential, HSE06's valence-band top lies 0.73 eV below r²SCAN's, and its conduction-band bottom 0.26 eV above r²SCAN's, whose gap is 4.32 eV with the supercell's settings. The 4f electrons of Tb are held in the core, so any band edge, level or trapping that they would bring is left out. Unless it is said below, a deep level stays put while those edges move, so its depth changes by that edge's shift.", "The defect's levels aren't settled, since at a charge of 0 a run didn't finish or didn't settle.", "The study goes on without counting those runs of the defect, so none of the numbers below is settled. As the Fermi level rises through the gap, the defect's charge goes from +2 to +1, then 0, then −1. (+2/+1) lies 0.69 eV above the valence-band top and 4.62 eV below the conduction-band bottom. (+1/0) lies 1.39 eV above the valence-band top and 3.91 eV below the conduction-band bottom. (0/−1) lies 2.54 eV above the valence-band top and 2.77 eV below the conduction-band bottom. A missing state could only deepen the acceptor level.", "At a charge of −1, it has 3 Y at 2.26 Å and 3 Rb at 2.90 Å, where O had 3 Y at 2.32 Å and 3 Rb at 2.91 Å. At a charge of 0, with one unpaired electron and 77% of the atoms' spin on one N, it has 3 Y at 2.40 Å and 3 Rb at 2.88 to 2.91 Å, where O had 3 Y at 2.32 Å and 3 Rb at 2.91 Å. At a charge of +1, with two unpaired electrons and 73% of the atoms' spin on one N, it has 3 Y at 2.46 to 2.55 Å, 3 Rb at 2.88 to 2.96 Å and 1 O at 2.98 Å, where O had 3 Y at 2.32 Å, 3 Rb at 2.91 Å and 1 O at 3.05 Å. At a charge of +2, with one unpaired electron and 62% of the atoms' spin on one N, it has 1 O at 1.42 Å, 2 Y at 2.31 Å and 1 Rb at 2.99 Å, where O had 3 Y at 2.32 Å and 3 Rb at 2.91 Å (of which 2 Rb are now 3.43 Å away and 1 Y is now 2.68 Å away), and lies 0.6 Å off the site, and one O atom has moved 1.0 Å towards the defect's site.", "Formation energy, not settled: 2.20 eV with the Fermi level in mid-gap (0.23 eV at the valence-band top and −0.45 eV at the conduction-band bottom), under the conditions of growth that favour the defect most, with chemical potentials, counted from the elements at 0 K, of −1.03 eV for N and −4.27 eV for O, in equilibrium with N₂ gas at 1000 K and 1 bar, elemental Rb, solid RbYO₂ from the Materials Project and solid Tb₁₁Y₅O₂₄ (structure by analogy). Where the energy is below zero, the defect would form until it had moved the Fermi level. The competing phases have Tb only as trivalent, so a real phase with another valence could raise the defect's least cost.", "At a charge of 0 the defect can capture an electron from the conduction-band bottom, which frees 2.77 eV. Its luminescence isn't settled, since its levels aren't, so these numbers are only for information. The atoms then move, by 2.2 amu^½ Å in mass-weighted distance, and give 0.99 eV to phonons, so the emission peaks at 1.78 eV. Of that relaxation, 0.36 eV is the correction for the cell's size, mostly for the ions' polarisation beyond it. The motion and its forces are only those within the cell. By the forces that set off that motion, the phonons' mean energy is 45 meV, and so the Huang–Rhys factor is 22. That makes the band 0.50 eV wide at half its height in the cold, and 0.59 eV at 300 K. The two states' parabolas cross 0.81 eV up, which is the classical barrier to capture without light. Any error in HSE06's gap passes into these energies.", "At a charge of 0 at least one starting structure didn't settle, or rearranged the whole cell, and is left out. A real Tb ion may take a hole itself, and turn tetravalent, so a state or level that has holes on other atoms may not be real."]}, "run_times": {"this_property": ["Our DFT code, r²SCAN single point (8 atoms, 98 k-points): 7 s on 4 vCPUs (Intel Xeon).", "Our DFT code, HSE06 single point with band energies (8 atoms, 54 k-points, bands at 2 k-points): 17 s on 16 vCPUs (AMD EPYC).", "Our DFT code, r²SCAN single point with band energies (8 atoms, 225 k-points, bands at 4 k-points): 11 s on 4 vCPUs (Intel Xeon).", "Our DFT code, r²SCAN DFPT Γ-point phonons, permittivity and Born charges with their ground state (8 atoms, 98 k-points, 128-point k-mesh for the field's response in a reduced basis, 576-point k-mesh for the sum of the electric susceptibility): 57 s on 16 vCPUs (AMD EPYC).", "pydefect, finite-size charge corrections, 22 runs: 2 to 3 s each on 4 vCPUs (AMD EPYC), summing to 51 s.", "Its runs, timed or not, include those on the perfect crystal, and any on an element, but not those behind its hull of competing phases."]}}